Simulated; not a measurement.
{"formula": "Zr2RuPd", "space_group": "P4/mmm", "property": "optical response and colour of a metal", "method": {"name": "r²SCAN", "program": "dft", "known_error": "In our tests on 21 metals, its reflectance near 633 nm missed the measured one by 4 percentage points in the median, but by 19 to 28 in copper, TiN and AuAl₂, and in an earlier test by 38 in VN."}, "notes": ["The spectrum is that of independent particles, without local fields or spin–orbit coupling. The free electrons' damping isn't calculated, but taken as 0.1 eV. The transitions between bands are smeared by 0.1 eV, and their lifetimes, which would smooth peaks and dips, are left out.", "A reflectance is a flat surface's at normal incidence, and the colour is that of its mirror reflection in daylight. They and ε are means over polarisations. The film is free-standing and has that mean ε, and the sunlight is AM1.5G. The sphere is far smaller than the wavelength, and a value for a range is a mean over photon energy. The dip is the lowest clear local minimum from 390 to 750 nm, and its place is only rough.", "The lowest plasmon is taken as the first energy at which ε₁ rises through zero with an ε₂ under 2, or under 5 if that zero is sharp. The strongest peak of energy loss can lie far higher. Over 8 eV ε₁ often grazes zero, so the plasmon can be many eV wide, and another zero could have counted. Its energy hasn't been tested against measurement."], "values": {"unscreened_plasma_energy_of_free_electrons_eV": 5.33, "least_unscreened_plasma_energy_over_polarisations_eV": 5.05, "polarisation_of_plasmon_and_onset": "along c", "lowest_plasmon_eV": 11.72, "interband_onset_eV": null, "reflectance_percent": {"450 nm": 42, "550 nm": 47, "633 nm": 54, "650 nm": 54}, "permittivity_at_633_nm": {"ε1": -1.3, "ε2": 18}, "dip_in_reflectance": {"wavelength_nm": 410, "reflectance_percent": 40}, "interband_ε2": {"0.5 eV": 65, "0.75 eV": 37, "1 eV": 34, "1.25 eV": 23, "1.5 eV": 16, "2 eV": 17, "3 eV": 11, "5 eV": 11}, "plasmonic_quality_−ε1/ε2_at_633_nm": 0.07, "colour_CIELAB": {"L*": 75, "a*": 5, "b*": 7, "C*": 8}, "sunlight_absorbed_by_an_opaque_piece_percent": 41, "daylight_through_a_10_nm_film_percent": 31, "width_of_hyperbolic_range_eV": 0.0, "absorption_of_a_small_sphere_in_water_um2_per_um3": {"400 to 700 nm": 16, "700 to 1350 nm": 6.0}, "mean_interband_ε2_from_800_to_2500_nm": 32}, "structure": {"cell": {"a": 3.249, "c": 6.801}, "sites": [["Zr", "2g", 0, 0, 0.2409], ["Ru", "1c", 0.5, 0.5, 0], ["Pd", "1d", 0.5, 0.5, 0.5]], "relaxed_in": "r²SCAN", "starting_structure": "a calculated one from the Alexandria database"}, "ground_state": {"method": "r²SCAN", "program": "dft", "energy_above_hull_meV_per_atom": 62, "magnetic_order": "none"}, "notes_on_the_results": {"notes": ["The free electrons' plasma energy is 5.33 eV (5.0 across c and 5.8 along c). The plasmon is given for light polarised along c, where the crystal conducts best. That polarisation's ε₁ first rises through zero at 2.27 eV, but with an ε₂ of 8.5 that is too damped to count as a plasmon. The lowest zero that is sharp, or has little loss, is the plasmon at 11.72 eV.", "Up to 8 eV, the mean ε₂ of the transitions between bands has a local peak of 18 at 3.8 eV. For light polarised along c, the ε₂ of the transitions between bands is already over 1 at 0.3 eV, the lowest energy that is looked at, so no onset is given. A clear window, in which it stays under 1 just above the plasmon, is looked for only where the plasmon lies under 5 eV.", "At 633 nm, depending on the polarisation, it reflects 55% across c and 51% along c, a contrast of 3 points by the unrounded values.", "The absorption of a small sphere of it in water has no strong, clear peak between 0.5 and 5 eV, but rises to 47 μm² per μm³ by 5 eV. The sphere's plasmon needs ε₁ near −3.5 and a small ε₂.", "From 1.54 eV to 1.93 eV, ε₁ is negative for one polarisation and positive for another, and that is the widest of several such stretches. But to count as hyperbolic it has to be larger in size than ε₂ in both, and no such range is 0.05 eV wide. Within that stretch it comes nearest at 1.64 eV, where ε is 1.4 + 20i across c and −11 + 14i along c."]}, "run_times": {"this_property": ["r²SCAN single point with independent-particle optics (4 atoms, 784 k-points, 196-point k-mesh for the optics, 72 bands, k·p interpolation between the k-points): 26 s on 4 vCPUs (AMD EPYC)."]}}